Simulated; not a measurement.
{"step": "PtCl2* → PtCl* + Cl*", "face": "PtSi(011)", "about": "Part of a network of reactions for the thermal atomic layer deposition of PtSi on itself. The slab was cut from the crystal at rev-vdW-DF2's lattice (a = 5.657, b = 3.626, c = 5.967 Å), and is 8.2 Å thick, with its lowest 50% of atoms held and Si outermost. In rev-vdW-DF2 it had the lowest surface energy of 37 endings of 9 low-index faces that aren't polar, each in its smallest cell, at chemical potentials midway between those of the film's equilibria with its two neighbouring solids. In rev-vdW-DF2's tests of this slab with Cl, CO and an adatom, a finer k-mesh than the energies' moved an energy of adsorption by up to 0.02 eV (1.4%), and more held layers by 0.11 eV (9.7%), where the percentages are of those energies' mean size.", "method": "Plane-wave PAW DFT in our DFT code. rev-vdW-DF2 made the structures and vibrations, from starts that learned potentials proposed, and r²SCAN+rVV10, optB88-vdW and RPBE are single points on those structures. optB88-vdW is close kin to rev-vdW-DF2, so their agreement shows little, and RPBE has no dispersion, so it binds large fragments too weakly. A star marks what is adsorbed. Each fragment is alone in its cell on a clean face, where a film that grows is crowded and rough. Energies are electronic, with no zero-point energy unless they say so. The slab is Pt48Si48, with its lowest 48 atoms held, in a cell of 1.58 nm² by 25 Å, with a dipole correction. Its k-mesh is 2×2 shifted for structures and 2×2 shifted for energies, which are extrapolated from a Gaussian smearing of 0.2 eV. Each energy had a search for lower electronic states. rev-vdW-DF2's also tested for a magnet, and the other methods have spin only where it found one. Wavenumbers are with the slab held still, so by the reduced mass the stretch of a bond to one of its atoms is too low, by up to about half where that atom is much the lighter. Reactants and products are each at their lowest found, and apart, from runs that aren't among those timed here. Atoms count as bonded within 1.22 times the sum of their covalent radii plus 0.1 Å, and hollows of different stacking aren't told apart.", "search": "The learned potential PET-MAD began 18 scans and 40 guesses with the bonds half made, and refined the lowest, which it also tried at 24 other places. Another learned potential climbed from 32 copies of the lowest tops. DFT tried 2 of the lowest paths, and a lower one may exist. Moves between sites and conformers are taken to be faster than the step. One calculator jumped between all these structures, which is the likely cause of any warning on its trajectory's energy.", "known_errors": ["Against 15 barriers of small molecules on Ru, Rh, Ir and NiAl, derived from measurements (three are those of functionals that match molecular beams, one of them RPBE), the mean absolute error was 0.41 eV (46% of the mean size) in rev-vdW-DF2, 0.50 (55%) in r²SCAN+rVV10, 0.35 (39%) in optB88-vdW and 0.16 (18%) in RPBE. On average rev-vdW-DF2 put the 7 from the gas 0.56 eV (77%) too low, the 5 splittings on the surface 0.29 eV (31%) too low and the 3 recombinations 0.28 eV (22%) too high. In rev-vdW-DF2, 29 differences between them of over 0.2 eV (0.87 on average) were 58% off, and 86% had the right sign. So rev-vdW-DF2 missed our pass mark (0.2 eV and 25%, with differences under 50% off and 85% right in sign). RPBE met it. Trends between faces are barely tested. No measured case had a halogen, a precursor or a large ligand, or was on Mo or a silicide.", "In all 26 whole reactions that were checked against tabulated enthalpies (of metal halides, carbonyls and RuO₄), all four methods put the way from the gaseous precursor to the film too far uphill, by a mean 1.6 to 1.9 eV a molecule (47% to 57% of the mean size). Their spread doesn't show this error, and how it's shared among the steps is unknown.", "A random 162 steps were searched again on PET-MAD alone, about three times as hard and from another seed. In rev-vdW-DF2 its top was over 0.1 eV lower (about 14% of a typical barrier) in 24, and that much higher in 11. Only 10 of the lower ones were converged saddles that lead to the products, and those were at most 0.5 eV lower.", "As a test of the program alone, VASP made r²SCAN+rVV10 single points on the same structures for 1099 steps of smaller fragments without spin. Its barriers differed from our DFT code's by a mean 0.004 eV (0.6% of their mean size), and by at most 0.03."], "outcome": "The top is a saddle that was converged on DFT's forces, with a negative curvature along its mode. DFT relaxations from its two sides gave the structures before and after it. Those could stop at 0.05 eV/Å, so either may be a shelf and no true minimum.", "top_above_the_reactants_eV": {"r²SCAN+rVV10": 0.49, "optB88-vdW": 0.36, "RPBE": 0.53}, "reaction_energy_eV": {"rev-vdW-DF2": -0.61, "r²SCAN+rVV10": -0.63, "optB88-vdW": -0.61, "RPBE": -0.72, "range": "0.11 eV, 17% of their mean size (0.02 eV without RPBE)", "signs": "agree"}, "rates": {"about": "By transition-state theory, at kT/h over the highest in free energy of the top and the two sides, with no tunnelling, diffusion or count of equivalent paths. Where two fragments meet, a constant is per site, and is to be multiplied by both coverages. The adsorbate's atoms vibrate harmonically on a rigid slab, with imaginary modes and those under 50 cm⁻¹ raised to that, which understates the entropy of what is loosely bound.", "°C": [200, 300, 400], "forward": {"rev-vdW-DF2_zero_point_change_to_the_top_eV": -0.01, "rev-vdW-DF2_prefactor_over_the_top_at_300_°C_per_s": "9.5e+11", "log10_rate_constant_per_s": {"rev-vdW-DF2": [7.8, 8.5, 9.0], "r²SCAN+rVV10": [6.8, 7.7, 8.4], "optB88-vdW": [8.2, 8.9, 9.4], "RPBE": [6.4, 7.4, 8.1], "range": [1.8, 1.5, 1.3], "range_without_RPBE": [1.4, 1.2, 1.0]}}, "backward": {"rev-vdW-DF2_zero_point_change_to_the_top_eV": -0.01, "rev-vdW-DF2_prefactor_over_the_top_at_300_°C_per_s": "8.3e+11", "log10_rate_constant_per_s": {"rev-vdW-DF2": [1.2, 3.1, 4.4], "r²SCAN+rVV10": [0.1, 2.2, 3.6], "optB88-vdW": [1.7, 3.5, 4.7], "RPBE": [-1.3, 1.0, 2.7], "range": [3.0, 2.5, 2.0], "range_without_RPBE": [1.6, 1.3, 1.1]}}}, "in_rev-vdW-DF2": {"apart": {"PtCl2*": "Pt to 2 Pt and 2 Si; Cl to 1 Si", "PtCl*": "Pt to 2 Pt and 2 Si", "Cl*": "Cl to 1 Si"}, "along_the_path": {"before": {"eV_against_the_top_on_the_structures_mesh": -0.23, "parting_Pt1–Cl2_Å": 2.66, "bonded": "Pt to 2 Pt and 2 Si; Cl to 1 Si (×2)"}, "top": {"eV_against_the_top_on_the_structures_mesh": 0.0, "parting_Pt1–Cl2_Å": 3.7, "bonded": "Pt to 2 Pt and 2 Si; Cl to 2 Si; Cl to 1 Si"}, "after": {"eV_against_the_top_on_the_structures_mesh": -0.84, "parting_Pt1–Cl2_Å": 5.2, "bonded": "Pt to 2 Pt and 2 Si; Cl to 1 Si (×2)"}}, "at_the_top": {"bonds_to_the_slab_Å": {"Pt1–Si(s)": [2.22, 2.6], "Pt1–Pt(s)": [2.79, 2.89], "Cl2–Si(s)": [2.29, 2.56], "Cl3–Si(s)": [2.2]}, "own_bonds_Å": {"Pt1–Cl3": 2.5}, "bader_charge_e": -1.9, "bader_charges_e": {"Pt1": -0.66, "Cl2": -0.64, "Cl3": -0.61}, "work_function_eV": {"clean": 5.07, "with_it": 5.03}, "d_band_centre_of_the_bonded_atoms_when_clean_eV": -3.4, "largest_move_of_a_slab_atom_Å": 0.89, "wavenumbers_cm-1": "74i 46 73 76 107 133 166 235 273", "structure_Å": "Pt1 0.00 0.00 1.33; Cl2 -2.38 -2.73 2.09; Cl3 0.63 2.31 2.06; Pt(s) 1.50 -0.04 -1.13; Pt(s) -1.30 0.89 -0.98; Si(s) 0.69 2.05 -0.12; Si(s) -1.13 -1.70 0.47; Si(s) -3.03 -3.84 -0.12"}}, "notes_on_the_results": {"doubts": ["The top moves an atom of the slab by 0.89 Å, so it doesn't simply lie on the face as that was cut."]}, "run_times": ["a search for a fragment's poses with the learned potential PET-MAD (99 atoms): 730 s on 16 vCPUs (Intel Xeon).", "a search for a step's saddles with the learned potential PET-MAD (99 atoms): 833 s on 16 vCPUs (AMD EPYC).", "rev-vdW-DF2 search for a saddle and its ends in our DFT code, with the learned potential PET-MAD choosing the steps, 2 runs (99 atoms): 935 to 3,354 s each on 16 vCPUs (Intel Xeon).", "rev-vdW-DF2 relaxation of a slab in our DFT code (96 atoms): 43 s on 16 vCPUs (AMD EPYC).", "rev-vdW-DF2 single point on a slab in our DFT code, with a search for lower electronic states, 3 runs (96 to 99 atoms): 25 to 295 s each on 16 vCPUs (AMD EPYC).", "r²SCAN+rVV10 single point on a slab in our DFT code, with a search for lower electronic states, 2 runs (96 to 99 atoms): 137 to 148 s each on 16 vCPUs (AMD EPYC).", "optB88-vdW single point on a slab in our DFT code, with a search for lower electronic states, 2 runs (96 to 99 atoms): 42 to 117 s each on 16 vCPUs (AMD EPYC, Intel Xeon).", "RPBE single point on a slab in our DFT code, with a search for lower electronic states, 2 runs (96 to 99 atoms): 25 to 72 s each on 16 vCPUs (AMD EPYC, Intel Xeon).", "searches for saddles and their ends with a learned potential, and not DFT (99 atoms): 6 s on one shared H100.", "rev-vdW-DF2 force constants of an adsorbate by finite differences in our DFT code (99 atoms): 424 s on 16 vCPUs (AMD EPYC)."]}